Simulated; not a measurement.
{"property": "formation energy and charge levels of a defect in a 2D semiconductor or insulator", "host": "monolayer ZrNCl (β)", "formula": "ZrNCl", "defect": "Nb on a site of Zr", "symbol": "Nb_Zr", "series": ["Atoms on a site of Zr, in monolayer ZrNCl, with what is put in changing", "Monolayers with Nb on the site of a cation, with the host changing"], "method": "Plane-wave PAW DFT in our DFT code, on a free-standing monolayer that repeats only in its plane, with no symmetry and no vibrations. r²SCAN+rVV10 made 54 rough relaxations in a cell of 72 sites at one k-point, from different sites, remade bonds, random moves and net spins, and from the lowest neutral shapes among 120 relaxations in the learned potential PET-MAD and in another. r²SCAN+rVV10 relaxed the lowest few at each charge in the main cell of 162 sites at Γ, and HSE06, which has no dispersion here, relaxed the lowest few of those, and each charge's shape at the next. r²SCAN+rVV10 also tried HSE06's lowest. rev-vdW-DF2 relaxed only r²SCAN+rVV10's lowest, or failing that HSE06's. Each of these three functionals has its own lattice, which is held. Forces were brought under 0.025 eV/Å. The charges from −2 to +2 were tried. The screened hybrid is a single point on HSE06's structure. It is r²SCAN with a share of exact exchange that follows the sheet's calculated screening, from 16% at short range to 100% at long range. Spin–orbit coupling is only in the values that name it, which are single points with any moment along the normal. Each listed charge's lowest state in the main cell was tested by our DFT code's search for lower electronic states. A charged cell is corrected to a lone defect by our own form of the dielectric-slab correction (after Komsa and others, Phys. Rev. X 4, 031044), with r²SCAN+rVV10's static polarisabilities and the far atoms' potentials.", "lab_check_and_known_error": "This kind missed its lab check for levels, sites and ionisation energies, and passed it for the type of doping. The levels were measured by tunnelling in Mo and W dichalcogenides on substrates, while these sheets are free, and are themselves uncertain by 0.1 to 0.35 eV. With spin–orbit shifts added, HSE06's one-electron levels missed 21 measured depths by 0.30 eV on average (14% of the gap, against a mark of 10%), mostly by being shallower, and ordered 87% of clearly different pairs rightly. Its charge transition levels missed 12 by 0.29 eV (15%), the screened hybrid's by 0.27 (14%), and both ordered only 55% rightly. HSE06 had the measured type of doping in 24 of 26 cases, and the site, shape or spin in 10 of 14, some of them measured on thicker crystals, and two hosts' ionisation energies missed by 3% on average. Before doubtful measurements were set aside those were 25 of 29, 10 of 15 and, for three hosts, 6%. No formation energy was checked against a measurement. In r²SCAN+rVV10, and mostly in Mo and W dichalcogenides, a cell about twice as large moved formation energies and levels by 0.02 eV on average (under 1% of the mean energy or gap), though a shallow carrier's can move by 0.2. In that functional VASP repeated 49 formation energies to 0.02 eV on average (0.7% of their mean size), and 99 levels to under 0.01 eV (0.3% of the gap). In 59 cases from across this kind, a search with three times the starts found an HSE06 state that was over 0.1 eV lower (4% of a typical gap) at 10 of 195 charges, by up to 0.85 eV, though at none in a Mo or W dichalcogenide.", "definitions": "A defect counts as named while its guests stay near their sites and no other atom leaves its own by most of a bond. Other defects of the same atoms, such as swaps, weren't searched in full. Charge transition levels are thermodynamic, between the lowest shapes and spins found at each charge, and include the weakly screened energy of charging a sheet in vacuum. Of the band gaps, only the screened hybrid's and G₀W₀'s have that energy too, so a level just beyond another method's edge (a negative depth) can be inside a free sheet's gap. The screened hybrid's depths can be a few tenths of an eV too large, as its gap is mostly wider than G₀W₀'s and lacks spin–orbit coupling. A substrate or a dielectric would narrow the gap, and make donors and acceptors shallower. A carrier spreads over the cell if its mean weight on the outer half of the atoms is over 60% of that on all. A charge that is only such a carrier isn't counted, and a method that doesn't hold a charge has no value for its levels. A defect that is positive at mid-gap acts as a donor, and one that is negative as an acceptor, while a neutral one may still be a deep trap. There two charges are given where a level lies within 0.1 eV, and a neutral defect's spread carrier counts as given up. The screening length is 2π times the in-plane polarisability. One-electron levels are Kohn–Sham eigenvalues above that method's valence band, aligned by the far atoms with no charge correction. They're among the ten bands on either side of the last filled one, less those that spread over the cell. Without spin or spin–orbit coupling each holds two electrons. HSE06's solid reservoirs have r²SCAN+rVV10's cells, which are scaled to its own minimum unless they hold layers, chains or molecules. In a limit that is rich in one of the host's elements, the monolayer sets the other's, and no further compound is considered. A method in which the monolayer is unstable against its elements has no such limits. Heights count from the bent sheet, and nearest atoms are in Å from the defect's middle, with z along the normal. Moments are Hirshfeld's. A small v is a vacancy.", "notes": ["At the charge +2, r²SCAN+rVV10 didn't hold a further hole at the defect.", "At the charge -1, HSE06 didn't hold a further electron at the defect.", "At the charge -2, HSE06 didn't hold a further electron at the defect."], "host_values": {"lattice_constants_Å": {"HSE06": [3.604], "r²SCAN+rVV10": [3.604], "rev-vdW-DF2": [3.609]}, "bonds_in_HSE06_Å": {"Zr–N": [2.13, 2.15], "Zr–Cl": [2.75]}, "band_gap_eV": {"HSE06": 2.89, "screened hybrid": 3.88, "r²SCAN+rVV10": 2.19, "rev-vdW-DF2": 1.91, "r²SCAN+rVV10 with spin–orbit coupling": 2.19, "G₀W₀ from r²SCAN, on HSE06's structure": 3.54}, "valence_band_from_the_vacuum_eV": {"HSE06": -7.43, "screened hybrid": -7.97, "r²SCAN+rVV10": -6.95, "rev-vdW-DF2": -6.88, "r²SCAN+rVV10 with spin–orbit coupling": -6.95}, "static_screening_length_in_r²SCAN+rVV10_Å": 63.2, "carriers_trapped_by_the_perfect_sheet": {"about": "In the same cells and methods, the sheet with no defect was searched for a pair of holes or of electrons that traps itself, from joined atoms and broken bonds, and in HSE06 for a single carrier, from a few distortions. A positive depth means that they are lower trapped than in the band, and a negative one that the state is metastable. No barrier to trapping was calculated, and none of this was checked against a measurement.", "states": [{"carriers": "two holes", "structure_in_HSE06": "Of the host's atoms, these have drawn together: N–N from 2.69 to 1.55 Å.", "transition": "(+2/0)", "above_the_valence_band_eV": {"HSE06": -0.13, "screened hybrid": 0.3, "r²SCAN+rVV10": -0.67}}]}, "formation_energy_eV_per_formula_unit": {"HSE06": -5.98, "r²SCAN+rVV10": -6.49, "rev-vdW-DF2": -5.94}}, "formation_energy_when_neutral_eV": {"caution": "Some of these results are doubtful; see the notes after them.", "from bcc Nb and hcp Zr": {"HSE06": 2.69, "r²SCAN+rVV10": 2.57, "rev-vdW-DF2": 2.37}, "notes_on_the_results": {"caution": ["A carrier spreads over the cell, so this value depends on the cell's size. In r²SCAN+rVV10 it moves by +0.19 eV from Γ to the zone's boundary."]}}, "charge_with_the_Fermi_level_at_mid_gap": {"HSE06": "+1", "screened hybrid": "+1", "r²SCAN+rVV10": "+1", "rev-vdW-DF2": "+1"}, "charges_stable_within_the_gap": {"HSE06": [1, 0], "screened hybrid": [1, 0]}, "charge_transition_levels": [{"transition": "(+1/0)", "caution": "Some of these results are doubtful; see the notes after them.", "from_the_vacuum_eV": {"HSE06": -4.97, "screened hybrid": -4.94, "r²SCAN+rVV10": -5.13, "rev-vdW-DF2": -5.33, "r²SCAN+rVV10 with spin–orbit coupling": -5.13}, "above_the_valence_band_eV": {"HSE06": 2.46, "screened hybrid": 3.03, "r²SCAN+rVV10": 1.82, "rev-vdW-DF2": 1.55, "r²SCAN+rVV10 with spin–orbit coupling": 1.82}, "below_the_conduction_band_eV": {"HSE06": 0.43, "screened hybrid": 0.85, "r²SCAN+rVV10": 0.37, "rev-vdW-DF2": 0.36, "r²SCAN+rVV10 with spin–orbit coupling": 0.37}, "notes_on_the_results": {"caution": ["A carrier spreads over the cell, so this is a shallow, band-like level whose depth is mostly set by the cell's size, above all in the screened hybrid. In r²SCAN+rVV10 it moves by +0.19 eV from Γ to the zone's boundary."]}}], "agreement_of_the_methods": "HSE06, r²SCAN+rVV10 and rev-vdW-DF2 agree on the sign of the formation energy from the elements, and span 0.32 eV, or 12% of the largest. HSE06, screened hybrid, r²SCAN+rVV10 and rev-vdW-DF2 agree on its charge at mid-gap. From the vacuum, the 4 functionals' (+1/0) levels span 0.39 eV, or 13% of HSE06's gap.", "states": [{"charge": 1, "method": "HSE06", "net_spin_μB": 0, "structure": "One Nb lies 0.15 Å inwards from a site of Zr, with 4 N at 2.00 (×3) and 2.02 Å, 3 Cl at 2.77 Å and 9 Zr at 3.25 (×3) and 3.60 (×6) Å.", "Bader_charges_e": ["Nb +2.49"], "one_electron_levels_in_the_gap_eV": {"HSE06": [], "r²SCAN+rVV10 with spin–orbit coupling": []}, "charge_correction_eV": 0.85, "nearest_atoms": ["Nb 0.00 0.00 1.13", "N 1.71 0.99 0.82", "N 0.00 -1.97 0.82", "N -1.71 0.99 0.82", "N 0.00 0.00 -0.89", "Cl 1.74 -1.00 3.04", "Cl -1.74 -1.01 3.04", "Cl 0.00 2.01 3.04", "Zr 1.81 1.05 -1.36", "Zr 0.00 -2.10 -1.36", "Zr -1.82 1.05 -1.36", "Zr -1.79 3.12 1.29", "Zr 1.81 -3.11 1.29", "Zr 3.59 -0.01 1.29", "Zr 1.78 3.12 1.29", "Zr -1.81 -3.11 1.29", "Zr -3.59 -0.01 1.29", "N 3.58 0.01 -0.86", "N 1.80 3.10 -0.86", "N -1.80 3.10 -0.86", "N 1.78 -3.11 -0.86", "N -1.78 -3.11 -0.86", "N -3.58 0.01 -0.86", "N 0.00 4.15 0.84", "N -3.60 -2.08 0.84", "N 3.60 -2.08 0.84"]}, {"charge": 0, "method": "HSE06", "net_spin_μB": 1, "structure": "One Nb lies 0.16 Å inwards from a site of Zr, with 4 N at 2.00 (×3) and 2.02 Å, 3 Cl at 2.79 Å and 9 Zr at 3.24 (×3) and 3.60 (×6) Å.", "largest_moments_μB": ["Nb 0.07"], "Bader_charges_e": ["Nb +2.46"], "electrons_spread_over_the_cell": 1, "one_electron_levels_in_the_gap_eV": {"HSE06": [], "r²SCAN+rVV10 with spin–orbit coupling": []}, "nearest_atoms": ["Nb 0.00 0.00 1.12", "N -1.72 0.99 0.82", "N 1.71 1.00 0.82", "N -0.02 -1.98 0.82", "N -0.02 0.01 -0.90", "Cl 1.74 -1.00 3.04", "Cl -0.01 2.02 3.04", "Cl -1.76 -1.01 3.04", "Zr 1.81 1.05 -1.35", "Zr -0.01 -2.09 -1.35", "Zr -1.83 1.05 -1.34", "Zr 1.80 -3.10 1.28", "Zr 3.58 -0.01 1.28", "Zr -1.80 3.12 1.28", "Zr -3.60 -0.01 1.28", "Zr -1.82 -3.10 1.28", "Zr 1.78 3.13 1.28", "N 1.79 3.10 -0.86", "N -1.79 -3.10 -0.86", "N 3.59 0.01 -0.86", "N 1.78 -3.11 -0.86", "N -1.80 3.11 -0.86", "N -3.59 0.00 -0.87", "N 3.60 -2.08 0.84", "N -0.01 4.16 0.84", "N -3.61 -2.07 0.84"]}], "run_times": ["r²SCAN+rVV10 single point in our DFT code (72 atoms): 18 s on 4 vCPUs (AMD EPYC).", "r²SCAN+rVV10 rough relaxations of the search, up to eight in turn, in our DFT code, 14 runs (72 atoms): 57 to 1,855 s each on 4 vCPUs (AMD EPYC, Intel Xeon).", "relaxations with a learned potential, and not DFT (72 atoms): 9 s on one shared H100.", "relaxations with the learned potential PET-MAD, and not DFT (72 atoms): 188 s on 16 vCPUs (AMD EPYC).", "r²SCAN+rVV10 single point in our DFT code, 4 runs (162 atoms): 46 to 197 s each on 16 vCPUs (AMD EPYC, Intel Xeon).", "r²SCAN+rVV10 relaxation in our DFT code, 6 runs (162 atoms): 75 to 338 s each on 16 vCPUs (AMD EPYC, Intel Xeon).", "HSE06 single point in our DFT code (162 atoms): 19 s on one H200.", "HSE06 relaxation in our DFT code, 3 runs (162 atoms): 12 to 19 s each on one H200.", "HSE06 relaxation in our DFT code (162 atoms): 768 s on 16 vCPUs (Intel Xeon).", "HSE06 search for a lower electronic state in our DFT code, 2 runs (162 atoms): 42 to 51 s each on one H200.", "r²SCAN+rVV10 search for a lower electronic state in our DFT code, 2 runs (162 atoms): 206 to 236 s each on 16 vCPUs (AMD EPYC).", "screened hybrid single point in our DFT code (162 atoms): 34 s on one H200.", "screened hybrid single point with a search for a lower electronic state in our DFT code, 2 runs (162 atoms): 48 to 139 s each on one H200.", "rev-vdW-DF2 single point in our DFT code (162 atoms): 36 s on 16 vCPUs (AMD EPYC).", "rev-vdW-DF2 relaxation with a search for a lower electronic state in our DFT code, 2 runs (162 atoms): 104 to 195 s each on 16 vCPUs (AMD EPYC, Intel Xeon).", "r²SCAN+rVV10 spin–orbit single point in our DFT code (162 atoms): 17 s on one H200.", "r²SCAN+rVV10 spin–orbit single point with a search for a lower electronic state in our DFT code, 2 runs (162 atoms): 21 to 38 s each on one H200."]}